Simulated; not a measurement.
{"formula": "MgIn2S4", "space_group": "Fd-3m", "property": "point defect", "of": {"defect": "N on S's site"}, "method": {"name": "r²SCAN supercell at one k-point, searched from several starting structures in PBEsol, corrected for its size, and set against HSE06's band edges", "program": "VASP 6.6.1, with our DFT code for the band edges and the permittivity, and pydefect 0.10.1 for the correction", "known_error": "Twenty-four acceptors' levels were 0.26 eV from measured ones on average, and mostly too deep; formation energies were 0.5 eV off for Schottky and Frenkel pairs, nearly all in halides, and a like calculation of neutral oxygen vacancies was 0.8 eV off."}, "notes": ["The remaining notes are on the crystal's structure and ground state.", "The gap in r²SCAN is typically 20 to 30% too narrow, by our tests."], "caution": "Some of these results are doubtful; see the notes after them.", "structure": {"origin_choice": 2, "cell": {"a": 10.8}, "sites": [["Mg", "8a", 0.125, 0.125, 0.125], ["In", "16d", 0.5, 0.5, 0.5], ["S", "32e", 0.257, 0.257, 0.257]], "relaxed_in": "r²SCAN", "starting_structure": "a calculated one from the Materials Project"}, "values": {"stable_charges": null, "transition_levels": null, "formation_energy_with_fermi_level_at_valence_band_top_eV": null, "formation_energy_with_fermi_level_in_mid_gap_eV": null}, "ground_state": {"method": "r²SCAN", "program": "our DFT code", "energy_above_hull_meV_per_atom": 0, "magnetic_order": "none"}, "notes_on_the_results": {"notes": ["Charges from +3 to −1 were calculated, in a supercell of 56 atoms whose images lie 10.8 Å apart. There, at one mean-value k-point, away from Γ, VASP relaxed 20 defect structures with PBEsol, and then, with r²SCAN, the best at each charge that the defect held. A relaxation stops, often at its first step in the second functional, once it is predicted to gain under 4 meV more in the first or 8 meV in the second, and that gain is counted. One that runs out of steps may have up to 50 meV left. The size correction (after Kumagai and Oba) uses a static permittivity of 11.4.", "The band edges are HSE06's, by our DFT code, 2.7 eV apart. Aligned by the mean electrostatic potential, HSE06's valence-band top lies 0.38 eV below r²SCAN's, and its conduction-band bottom 0.17 eV above r²SCAN's, whose gap is 2.20 eV with the supercell's settings. Unless it is said below, a deep level stays put while those edges move, so its depth changes by that edge's shift.", "The defect's levels aren't settled, since at a charge of +3 the whole cell rearranged. Started from the same rearrangement, the perfect supercell gains nothing that matters in PBEsol, so the rearrangement is the defect's own, and reaches too far for this cell.", "The study goes on without counting those runs of the defect, so none of the numbers below is settled. As the Fermi level rises through the gap, the defect's charge goes from +2 to −1. (+2/−1) lies 0.74 eV above the valence-band top and 2.01 eV below the conduction-band bottom. It takes more than one electron at once (negative U), and there the charge +1 lies 0.11 eV higher and 0 lies 0.06 eV higher with its hole self-trapped (and its self-interaction taken out). A missing state could only deepen the acceptor level.", "At a charge of −1, it has 1 Mg at 2.08 Å and 3 In at 2.23 Å, where S had 1 Mg at 2.47 Å and 3 In at 2.63 Å. At a charge of +2, with one unpaired electron and 72% of the atoms' spin on one S and one N, it has 1 S at 1.64 Å and 2 In at 2.26 Å, where S had 1 Mg at 2.47 Å and 3 In at 2.63 Å (of which 1 Mg is now 6.15 Å away and 1 In is now 4.45 Å away), and lies 2.6 Å off the site, and one Mg atom has moved 1.6 Å away from the defect's site.", "Formation energy, not settled: 2.77 eV with the Fermi level in mid-gap (1.91 eV at the valence-band top and 1.39 eV at the conduction-band bottom), under the conditions of growth that favour the defect most, with chemical potentials, counted from the elements at 0 K, of −1.03 eV for N and −1.16 eV for S, in equilibrium with N₂ gas at 1000 K and 1 bar, solid MgS from the Materials Project and solid InS from the Materials Project.", "At a charge of 0 the defect can capture an electron from the conduction-band bottom, which frees 2.06 eV. Its luminescence isn't settled, since its levels aren't, so these numbers are only for information. The atoms then move, by 6.7 amu^½ Å in mass-weighted distance, and give 1.20 eV to phonons, so the emission peaks at 0.86 eV. Of that relaxation, 0.16 eV is the correction for the cell's size, mostly for the ions' polarisation beyond it. The motion and its forces are only those within the cell. By the forces that set off that motion, the phonons' mean energy is 20 meV, and so the Huang–Rhys factor is 62. That makes the band 0.36 eV wide at half its height in the cold, and 0.60 eV at 300 K. The two states' parabolas cross 0.15 eV up, which is the classical barrier to capture without light. Any error in HSE06's gap passes into these energies. This capture is at the level (0/−1), 0.69 eV above the valence-band top and 2.06 eV below the conduction-band bottom. That isn't among the levels above, since the state at a charge of 0 misses being stable by 0.06 eV where it comes nearest. In that state the hole traps itself. 71% of its orbital is on one N. The N's bond to Mg, of 2.08 Å, lengthens by 0.02 Å, and its 3 bonds to In, of 2.23 Å, change by between −0.01 and +0.86 Å. The N moves 0.41 Å relative to those neighbours.", "At a charge of +3 at least one starting structure didn't settle, or rearranged the whole cell, and is left out.", "These further numbers aren't settled. Another state at a charge of +3 isn't counted, since the whole cell rearranged. If it is counted, then by r²SCAN's own states, at +3, +2, +1, 0 and −1, without the trapped one, (+3/+2) lies 0.32 eV above the valence-band top.", "At a charge of +2 it has moved so far that it is really an interstitial beside a vacancy. Only the nearest neighbours are listed, so longer bonds may be left out.", "The remaining notes are on the crystal's structure and ground state.", "Only estimates put some other structures of this formula higher, so one may still be lower. They rest partly on a stored DFT result in our DFT code's r²SCAN+rVV10, shifted by a fit to the scale of our DFT code's r²SCAN, and partly on a structure that a learned potential relaxed, and DFT didn't."]}, "run_times": {"this_property": ["Our DFT code, r²SCAN single point (14 atoms, 3×3×3 k-mesh): 3 s on 4 vCPUs (Intel Xeon 6975P-C).", "Our DFT code, HSE06 single point with band energies (14 atoms, 3×3×3 k-mesh, bands at 1 k-point): 76 s on 16 vCPUs (AMD EPYC).", "Our DFT code, r²SCAN single point with band energies (14 atoms, 4×4×4 k-mesh, bands at 4 k-points): 6 s on 4 vCPUs (AMD EPYC).", "Our DFT code, r²SCAN DFPT Γ-point phonons, permittivity and Born charges with their ground state (14 atoms, 4×4×4 k-mesh, further k-points of its own for the field's response): 32 s on 16 vCPUs (AMD EPYC).", "pydefect, finite-size charge corrections, 31 runs: 2 to 4 s each on 4 vCPUs, summing to 87 s.", "Its runs, timed or not, include those on the perfect crystal, and any on an element, but not those behind its hull of competing phases."]}}